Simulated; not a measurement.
{"formula": "MgCrIr2", "space_group": "P4/mmm", "property": "orbital make-up of the electronic states", "method": {"name": "r²SCAN, with Löwdin's projections of the states", "program": "our DFT code", "known_error": "In our tests on 61 crystals, our DFT code and VASP agreed within 0.05 eV on a centre and 1 point on a share nine times in ten, but another choice of orbitals often changes a share by 10 to 60% of itself, and typically moves a centre by 0.1 eV, or by 0.3 for an early metal's d and 0.7 for a metal's p."}, "notes": ["Our DFT code projects the states on free atoms' orbitals, made orthogonal by Löwdin's method, and our own script averages over energy, so counts and shares are approximate.", "A shell's centre is the mean energy of the middle 80% of its filled states, over all its element's atoms, and its marks are the means around their 10% and 90% points. Its count includes its share of the bonds, so a formally empty shell has one too.", "Energies are from the Fermi level, and states are counted down to −12 eV, or −17 for Cr 3d. A shell may have gaps between its marks, so its centre is a mean and needn't be a level. Weight in a distant band can pull a mark far out, and the centre too.", "Densities of states are of both spins, and are converged to about 5%, except beside narrow peaks and in dips. Those at the Fermi level are averaged over about 0.1 eV, so beside a steep edge they take in its tail.", "The rest of the states lies in shells that aren't named, such as most elements' outer s, or in no orbital, as between the atoms. Most metals' empty p shells aren't projected on, so their neighbours' counts and shares take in part of that weight.", "These states are calculated without spin–orbit coupling, which would split Ir 5d.", "The remaining notes are on the crystal's structure and ground state.", "r²SCAN puts the magnetic metals Cr, Fe and Co too low in energy beside many of their compounds, so one that has been made can seem unstable, most of all where that element is among its competing phases.", "r²SCAN can give a metal moments that are too large, or that the real one lacks, and can choose the wrong order."], "caution": "The crystal's structure or ground state is in some doubt; see the notes after the results.", "values": {"filled_shells": {"Cr 3d": {"electrons_per_atom": 4.9, "centre_eV": -2.64, "lower_mark_eV": -5.2, "upper_mark_eV": -0.6}, "Ir 5d": {"electrons_per_atom": 8.2, "centre_eV": -3.23, "lower_mark_eV": -5.2, "upper_mark_eV": -1.3}}, "states_at_the_fermi_level_per_eV_per_atom": 0.26, "mean_states_per_eV_per_atom_in_ranges_from_the_fermi_level": {"−1.5 to 0 eV": 0.72, "−0.3 to 0 eV": 0.32, "0 to 0.3 eV": 0.31, "0 to 1.5 eV": 0.66}, "shares_at_the_fermi_level_percent": {"Ir 5d": 45, "Cr 3d": 35, "the rest": 20}, "states_at_the_fermi_level_per_eV_per_atom_of_its_element": {"Cr 3d": 0.36, "Ir 5d": 0.24}}, "structure": {"cell": {"a": 3.033, "c": 6.163}, "sites": [["Mg", "1a", 0, 0, 0], ["Cr", "1b", 0, 0, 0.5], ["Ir", "2h", 0.5, 0.5, 0.265]], "relaxed_in": "r²SCAN", "starting_structure": "a calculated one from the Alexandria database"}, "ground_state": {"method": "r²SCAN", "program": "our DFT code", "energy_above_hull_meV_per_atom": 10, "magnetic_order": "antiferromagnetic"}, "notes_on_the_results": {"notes": ["Within 1.5 eV of the Fermi level the density of states, per eV and atom and averaged over about 0.1 eV, is highest (1.11) at −1.25 eV. Within 1.5 eV of the Fermi level it is lowest (0.26) at the Fermi level.", "The remaining notes are on the crystal's structure and ground state.", "The crystal's relaxation moved far from the starting structure.", "In its magnetic order, a distortion strains the crystal by up to 0.2%, which is averaged out in the structure that is given."]}, "run_times": {"this_property": ["Our DFT code, r²SCAN single point with density of states (8 atoms, 588 k-points, 3,168-point k-mesh for the density of states, spin-polarised): 51 s on 16 vCPUs (AMD EPYC)."]}}